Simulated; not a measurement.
{"formula": "(SCl3)(AsF6)", "space_group": "P2_12_12_1", "property": "spin–orbit splittings at the band edges", "method": {"name": "r²SCAN with spin–orbit coupling", "program": "dft", "known_error": "In our tests on 11 semiconductors with no atom heavier than tellurium, r²SCAN's split-off energies were typically 5% under the measured ones (in Carrier and Wei, arXiv:cond-mat/0403409), while its gaps are usually too narrow, and its spin splittings have had only one test against measurement (Sakano et al., arXiv:1205.3005)."}, "notes": ["The bands, and so the gap, were made self-consistent with spin–orbit coupling, with no atom moved.", "Coordinates of k are in the reciprocal axes of the conventional cell.", "The remaining notes are on the crystal's structure and ground state.", "In a crystal of molecules, the gap in r²SCAN+rVV10 was typically 35 to 45% narrower than by G₀W₀ in our tests."], "values": {"r²SCAN_gap_without_the_coupling_eV": 4.14, "r²SCAN_gap_with_the_coupling_eV": 4.14, "valence_top_at": "near k = (0.25, 0, 0)", "conduction_bottom_at": "Γ", "valence_spin_splitting_meV": 1, "conduction_spin_splitting_meV": 0, "conduction_spin_splitting_coefficient_α_eV_Å": "under 0.05"}, "structure": {"cell": {"a": 7.625, "b": 8.461, "c": 11.954}, "sites": [["As", "4a", 0.2013, 0.0326, 0.3152], ["S", "4a", 0.1535, 0.477, 0.4758], ["Cl", "4a", 0.1332, 0.5077, 0.8798], ["Cl", "4a", 0.1576, 0.6818, 0.5567], ["Cl", "4a", 0.2164, 0.3242, 0.5942], ["F", "4a", 0.0239, 0.9345, 0.3723], ["F", "4a", 0.0989, 0.0396, 0.1856], ["F", "4a", 0.107, 0.2141, 0.3501], ["F", "4a", 0.1188, 0.8686, 0.758], ["F", "4a", 0.1919, 0.9707, 0.9445], ["F", "4a", 0.2011, 0.147, 0.781]], "relaxed_in": "r²SCAN+rVV10", "starting_structure": "a calculated one from the Materials Project"}, "ground_state": {"method": "r²SCAN+rVV10", "program": "dft", "energy_above_hull_meV_per_atom": 0, "magnetic_order": "none"}, "notes_on_the_results": {"notes": ["Without the coupling, neither edge is a threefold level that lies clear of the other bands, so no split-off energy is given.", "Spins at the valence edge: the band's two branches lie 1.1 meV apart. The edge is a valley away from the k-points at which time reversal makes them meet, so it has no linear coefficient.", "Spins at the conduction edge: the band's two branches lie within 1 meV of each other. Near Γ they have no splitting that is linear in k, or one with a coefficient under 0.05 eV Å. The fit gives about 0.011, which is too small to be resolved here."]}, "run_times": {"this_property": ["r²SCAN single point (44 atoms, 18 k-points): 60 s on 4 vCPUs (Intel Xeon).", "r²SCAN single point (44 atoms, 72 k-points): 15 s on 16 vCPUs (AMD EPYC).", "r²SCAN single point with band energies, 3 runs (44 atoms, 18 k-points): from 16 s (bands at 17 k-points) to 77 s (bands at 45 k-points) on 16 vCPUs, summing to 2.6 min.", "r²SCAN+SOC single point with band energies (44 atoms, 18 k-points, with a search for the band edges over many further k-points): 11 min on 16 vCPUs (Intel Xeon).", "Together these used 3.7 vCPU-hours."]}}